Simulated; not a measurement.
{"formula": "Sc2Ti4Sn3N3", "space_group": "C2/c", "property": "electric field gradients and quadrupole couplings", "method": {"name": "r²SCAN", "program": "dft", "known_error": "In our tests on 74 crystals, 83 quadrupole couplings of various elements lay typically 10% from the measured ones, and within 25% four times in five, though small ones can be far off."}, "notes": ["The gradients are for atoms at rest. Vzz is the tensor's principal value of largest size. A coupling is the size of eQVzz/h, for the isotope's tabulated quadrupole moment Q (Stone, IAEA, INDC(NDS)-0833, 2021). A site's number counts its element's sites in the structure's order.", "Spin–orbit coupling is left out, which can move the gradients at and beside Sn. In our tests it moved some heavy elements' by next to nothing, and Bi's in Bi₂Se₃ by over half."], "caution": "Some of these results are doubtful; see the notes after them.", "structure": {"cell": {"a": 9.57, "b": 5.533, "c": 14.119, "beta": 103.07}, "sites": [["Sc", "8f", 0.052, 0.0814, 0.9124], ["Ti", "8f", 0.1087, 0.4145, 0.0765], ["Ti", "8f", 0.2254, 0.4182, 0.4236], ["Sn", "4e", 0, 0.5619, 0.25], ["Sn", "8f", 0.1779, 0.0938, 0.2506], ["N", "4c", 0.25, 0.25, 0], ["N", "8f", 0.085, 0.2536, 0.5001]], "relaxed_in": "r²SCAN", "starting_structure": "a calculated one from the Open Quantum Materials Database"}, "values": {"sites": {"Sc": {"Vzz_1e21_V_per_m2": 1.14, "asymmetry": 0.24, "Vzz_axis": "at 52° to its shortest bond (to N)", "isotope": "45Sc", "quadrupole_coupling_size_MHz": 6.05, "highest_NQR_line_MHz": 1.29}, "Ti1": {"Vzz_1e21_V_per_m2": 2.25, "asymmetry": 0.44, "isotope": "49Ti", "quadrupole_coupling_size_MHz": 13.4, "highest_NQR_line_MHz": 2.82}, "Ti2": {"Vzz_1e21_V_per_m2": 2.3, "asymmetry": 0.45, "isotope": "49Ti", "quadrupole_coupling_size_MHz": 13.8, "highest_NQR_line_MHz": 2.89}, "Sn1": {"Vzz_1e21_V_per_m2": -27.7, "asymmetry": 0.05}, "Sn2": {"Vzz_1e21_V_per_m2": -27.7, "asymmetry": 0.04}, "N1": {"Vzz_1e21_V_per_m2": -0.26, "asymmetry": 0.07, "isotope": "14N", "quadrupole_coupling_size_MHz": 0.127, "highest_NQR_line_MHz": 0.097}, "N2": {"Vzz_1e21_V_per_m2": -0.15, "asymmetry": 0.82, "isotope": "14N", "quadrupole_coupling_size_MHz": 0.073, "highest_NQR_line_MHz": 0.07}}}, "ground_state": {"method": "r²SCAN", "program": "dft", "energy_above_hull_meV_per_atom": 38, "magnetic_order": "none"}, "notes_on_the_results": {"notes": ["At Ti1, Ti2, Sn1, Sn2, N1 and N2, a coarser mesh of k-points may change the gradient by up to a quarter, or by 0.04 × 10²¹ V/m² where it is small.", "Where the asymmetry is near 1, Vzz's sign and axis say little."]}, "run_times": {"this_property": ["r²SCAN single point with electric field gradients, 2 runs (24 atoms): 23 s (243 k-points) and 53 s (576 k-points) on 16 vCPUs (AMD EPYC)."]}}